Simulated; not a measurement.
{"formula": "K3Sc3ZrTe8", "space_group": "R-3m", "property": "relaxed structure and formation energy", "method": {"name": "r²SCAN+rVV10", "program": "dft"}, "notes": ["A learned potential took the relaxation's first steps, and DFT finished it. No distortion of lower symmetry was looked for, except any that an order of spins or orbitals brings, so the crystal may be unstable against one.", "The values with spin–orbit coupling rest on a further run, with no atom moved. All the others leave it out.", "The hull is built from a list of measured and predicted phases of these elements, in the same method. Most of those were relaxed by a learned potential and then loosely by DFT, which in a few left the potential's cell as it was.", "In our tests the cohesive energies of 22 transition metals missed by 0.4 eV per atom on average, and a compound carries its elements' errors in proportion.", "A label such as Te1 counts that element's sites, in the structure's order.", "The formation energy is relative to bcc K, hcp Sc (ferromagnetic in r²SCAN+rVV10, unlike the real metal; the moments lower that metal by about 40 meV per Sc atom), ω-Zr (lower in r²SCAN+rVV10 than its usual form) and trigonal Te.", "Our list of phases has no other structure of this formula, so none was compared.", "Without spin–orbit coupling, a narrow gap in r²SCAN+rVV10 of a compound of Sb, Te, Hg or Tl can be too wide as well as too narrow.", "With spin–orbit coupling a gap in r²SCAN+rVV10 is usually too narrow, so it needn't be nearer the real one than the gap without."], "caution": "Some of these results are doubtful; see the notes after them.", "values": {"formation_energy_eV_per_atom": -1.391, "energy_above_hull_meV_per_atom": 8, "cohesive_energy_eV_per_atom": 4.15, "band_gap_eV": 0.68, "gap_is_direct": true, "least_direct_gap_eV": 0.68, "density_g_per_cm3": 4.51, "volume_Å3_per_atom": 33.48, "magnetic_order": "none", "formation_energy_with_spin_orbit_eV_per_atom": -1.383, "band_gap_with_spin_orbit_eV": 0.37, "least_direct_gap_with_spin_orbit_eV": 0.37, "dimensions_of_bonding": 3, "is_polar": false, "nearest_neighbours_Å": {"Sc–Te": 2.93, "Zr–Te": 2.94, "K–Te": 3.45}, "neighbours": {"K": "6 Te (4 at 3.45 and 2 at 3.46 Å)", "Sc": "6 Te at 2.93 Å [ScTe₆ octahedron]", "Zr": "6 Te at 2.94 Å [ZrTe₆ octahedron]", "Te1": "3 Sc at 2.93 Å and 3 K at 3.46 Å", "Te2": "2 Sc at 2.93 Å, 1 Zr at 2.94 Å and 2 K at 3.45 Å"}, "lowest_mixture_of_other_formulas": [{"formula": "KScTe2", "space_group": "R-3m", "share_of_atoms": 0.8, "formation_energy_eV_per_atom": -1.485, "structure_is_by_analogy": true}, {"formula": "ZrTe2", "space_group": "P-3m1", "share_of_atoms": 0.2, "formation_energy_eV_per_atom": -1.057, "structure_is_from": "the Materials Project"}], "energy_above_that_mixture_meV_per_atom": 8}, "structure": {"cell": {"a": 8.403, "c": 24.644}, "sites": [["K", "9d", 0.5, 0, 0.5], ["Sc", "9e", 0.5, 0, 0], ["Zr", "3a", 0, 0, 0], ["Te", "6c", 0, 0, 0.2665], ["Te", "18h", 0.1661, 0.8339, 0.5996]], "relaxed_in": "r²SCAN+rVV10", "before_relaxation": {"source": "a calculated one from the Alexandria database", "space_group": "R-3m", "cell": {"a": 8.444, "c": 25.173}, "sites": [["K", "9d", 0.5, 0, 0.5], ["Sc", "9e", 0.5, 0, 0], ["Zr", "3a", 0, 0, 0], ["Te", "6c", 0, 0, 0.2674], ["Te", "18h", 0.1663, 0.8337, 0.6006]]}}, "notes_on_the_results": {"notes": ["With a gap as narrow as this crystal's, r²SCAN+rVV10 can put the wrong valley lowest, as it does in Ge.", "Through its 6 Te, Sc shares edges with 4 Sc and 2 Zr. Through its 6 Te, Zr shares edges with 6 Sc. That count leaves out K.", "The relaxed crystal is itself among the listed phases, one from Alexandria.", "No moments survive from a start with parallel spins.", "The band gap is direct, at Γ."], "on_the_method": {"known_error": "On compounds with a large volume per atom in our tests, it missed measured formation enthalpies by 0.06 eV per atom and volumes by 1.7% on average. Its competing phases and elements may have used any of our builds. Put on one zero, their energies agreed within 0.13 meV per atom in nine of ten, but about one magnetic run in fifty ended in another state."}}, "run_times": {"relaxation_and_ground_state": ["The learned potential PET-MAD, first guess at the structure, which DFT may not use (15 atoms): 18 s on 4 vCPUs (Intel Xeon).", "r²SCAN+rVV10 single point, 2 runs (15 atoms, 25 k-points): 6 s and 20 s (spin-polarised) on 4 vCPUs.", "r²SCAN+rVV10 single point, 2 runs (15 atoms): 6 s (108 k-points) and 19 s (128 k-points) on 16 vCPUs (Intel Xeon).", "r²SCAN+rVV10 relaxation (15 atoms, 50 k-points, 5 steps): 6 s on 16 vCPUs (AMD EPYC).", "r²SCAN+rVV10 single point with band energies (15 atoms, 4×4×4 k-mesh, bands at 48 k-points): 15 s on 16 vCPUs (Intel Xeon).", "r²SCAN+rVV10 single point with band energies (15 atoms, 4×4×4 k-mesh, bands at 3 k-points): 9 s on 4 vCPUs (AMD EPYC).", "r²SCAN+rVV10+SOC single point with band energies, 2 runs (15 atoms, 25 k-points): 10 s (bands at 9 k-points) and 12 s (with a search for the band edges over many further k-points) on 16 vCPUs (AMD EPYC).", "Together these used 22 vCPU-minutes."]}}